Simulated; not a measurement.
{"formula": "NbRhPt2", "space_group": "P4/mmm", "property": "electric field gradients and quadrupole couplings", "method": {"name": "r²SCAN", "program": "dft", "known_error": "These runs use's own PAW data, which differ from the ground state's."}, "notes": ["The gradients are for atoms at rest. Vzz is the tensor's principal value of largest size. A coupling is the size of eQVzz/h, for the isotope's tabulated quadrupole moment Q (Stone, IAEA, INDC(NDS)-0833, 2021).", "Spin–orbit coupling is left out, which can move the gradients at and beside Pt. In our tests it moved some heavy elements' by next to nothing, and Bi's in Bi₂Se₃ by over half.", "We haven't compared a gradient at Pt with measurement, so the known error doesn't cover it."], "caution": "Some of these results are doubtful; see the notes after them.", "values": {"sites": {"Nb": {"Vzz_1e21_V_per_m2": -0.26, "asymmetry": 0.0, "isotope": "93Nb", "quadrupole_coupling_size_MHz": 2.02, "highest_NQR_line_MHz": 0.336}, "Rh": {"Vzz_1e21_V_per_m2": -3.69, "asymmetry": 0.0}, "Pt": {"Vzz_1e21_V_per_m2": -6.68, "asymmetry": 0.38, "Vzz_axis": "at right angles to c"}}}, "structure": {"cell": {"a": 3.9, "c": 4.008}, "sites": [["Nb", "1a", 0, 0, 0], ["Rh", "1c", 0.5, 0.5, 0], ["Pt", "2e", 0, 0.5, 0.5]], "relaxed_in": "r²SCAN", "starting_structure": "a calculated one from the Alexandria database"}, "ground_state": {"method": "r²SCAN", "program": "dft", "energy_above_hull_meV_per_atom": 29, "magnetic_order": "none"}, "notes_on_the_results": {"notes": ["By Löwdin's projections in the DFT code, Pt's d orbitals hold 8.90 electrons, and dxy + dx²−y² − (dxz + dyz)/2 − dz² is −0.05, with z along the axis of Vzz. These counts move charge from anions to cations, so they compare only between sites with like neighbours, and to about 0.03 electron. A positive imbalance makes Vzz more positive, but uneven p orbitals, which aren't counted, often outweigh it.", "The gradient at Pt is what is left of large parts that cancel.", "At Nb and Rh, a coarser mesh of k-points may change the gradient by up to a quarter, or by 0.04 × 10²¹ V/m² where it is small."]}, "run_times": {"this_property": ["r²SCAN single point with electric field gradients (4 atoms, 16,000 k-points): 1.7 min on 4 vCPUs (Intel Xeon).", "r²SCAN single point with electric field gradients on a coarser k-mesh as a check (4 atoms, 6,300 k-points): 53 s on 4 vCPUs (Intel Xeon).", "r²SCAN single point (4 atoms, 3,528 k-points): 24 s on 4 vCPUs (AMD EPYC).", "Together these used 12 vCPU-minutes."]}}